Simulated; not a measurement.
{"formula": "TiSi2O6", "space_group": "C2/c", "property": "point defect", "of": {"defect": "Si on Ti's site"}, "method": {"name": "DD-RSH-CAM supercell at one k-point, with the atoms held where r²SCAN left them after a search in PBEsol, and corrected for its size", "program": "VASP 6.6.1, with our DFT code for the band gap and the permittivities, and pydefect 0.10.1 for the correction"}, "notes": ["Charges from +2 to −2 were calculated, in a supercell of 72 atoms whose images lie 9.6 Å apart. There, at one mean-value k-point, away from Γ, VASP relaxed 16 defect structures with PBEsol, and then, with r²SCAN, the best at each charge that the defect held. A relaxation stops, often at its first step in the second functional, once it is predicted to gain under 4 meV more in the first or 8 meV in the second, and that gain is counted. One that runs out of steps may have up to 50 meV left. The size correction (after Kumagai and Oba) uses a static permittivity of 7.9 to 10.0 by axis.", "VASP then ran DD-RSH-CAM on four of the defect's structures and on the perfect cell, with the atoms held. Those are the states that were stable in r²SCAN or might become so, and the hybrid hasn't tested any other charge. The valence-band top is the perfect cell's highest level, moved by r²SCAN's step from its k-point to the true top, and the gap of 7.4 eV is DD-RSH-CAM's by our DFT code. DD-RSH-CAM's share of exact exchange falls from 100% at short range to 30% at long range, which is the inverse of the crystal's electronic permittivity, and is half way between at 0.3 Å. Where a band edge is made of d levels whose shell isn't full, DD-RSH-CAM's gap can be far too wide: by 1 to 3 eV in the monoxides from MnO to NiO (Liu et al., 2020, J. Phys.: Condens. Matter 32, 015502). In our tests it is 0.7 eV too wide in TiO₂, whose shell is empty, and in LiCoO₂, whose cobalt has no moment, it is 6.5 eV where HSE06 gives 4.2.", "An electron that might trap itself beside it wasn't sought. This Si has no valence electron left to give once the defect's charge is 0, so at +2 the further holes are on the host's atoms. Only the nearest neighbours are listed, so longer bonds may be left out.", "The remaining notes are on the crystal's structure and ground state.", "In a wide-gap oxide of Ti, V, Nb, Ta, Mo or W, the gap in r²SCAN is typically 0 to 15% below the measured edge of absorption, by our tests."], "caution": "Some of these results are doubtful; see the notes after them.", "structure": {"cell": {"a": 9.615, "b": 8.729, "c": 5.312, "beta": 109.93}, "sites": [["Ti", "4e", 0, 0.1083, 0.25], ["Si", "8f", 0.2017, 0.4164, 0.2499], ["O", "8f", 0.1166, 0.0697, 0.6332], ["O", "8f", 0.1397, 0.2422, 0.2226], ["O", "8f", 0.1419, 0.4931, 0.9574]], "relaxed_in": "r²SCAN", "starting_structure": "a calculated one from the Materials Project"}, "values": {"host_band_gap_eV": 7.45, "stable_charges": [2, 1, 0], "transition_levels": [{"charges": "+2/+1", "above_valence_band_eV": 1.28, "below_conduction_band_eV": 6.16}, {"charges": "+1/0", "above_valence_band_eV": 1.78, "below_conduction_band_eV": 5.67}]}, "ground_state": {"method": "r²SCAN", "program": "our DFT code", "energy_above_hull_meV_per_atom": 24, "magnetic_order": "none"}, "notes_on_the_results": {"notes": ["As the Fermi level rises through the gap, the defect's charge goes from +2 to +1, then 0. (+2/+1) lies 1.28 eV above the valence-band top and 6.16 eV below the conduction-band bottom. (+1/0) lies 1.78 eV above the valence-band top and 5.67 eV below the conduction-band bottom. No negative state was found to be stable in the gap.", "Counting from the valence-band top, the study from r²SCAN's energies, in HSE06's gap of 5.2 eV, has (+1/0) at 1.17 eV. That puts (+1/0) 4.04 eV below HSE06's conduction-band bottom. That study's energy at a charge of +1 isn't plain r²SCAN's, whose self-interaction tends to spread a carrier. The trapped hole's energy is taken from its orbital, as calculated in the same structure without that carrier.", "At a charge of 0, it has 6 O at 1.73 to 1.97 Å, where Ti had 6 O at 1.82 to 2.13 Å. At a charge of +1, with one unpaired electron and 91% of the atoms' spin on two O, it has 6 O at 1.76 to 1.84 Å, where Ti had 6 O at 1.82 to 2.13 Å. At a charge of +2, it has 6 O at 1.72 to 1.93 Å, where Ti had 6 O at 1.82 to 2.13 Å, and lies 0.4 Å off the site, and two O have formed a bond of 1.56 Å.", "At a charge of +2, DD-RSH-CAM leaves a force of 1.6 eV/Å, net of any in the perfect cell, on an atom, so that state might gain up to some tenths of an eV by relaxing. With self-interaction taken out, the study in r²SCAN traps a hole 1.17 eV from the valence-band top, at a charge of +1. Methods can differ by half an eV or more on such a carrier, even on one structure.", "In the study in r²SCAN, the last hole at a charge of +2 is bound hardly more deeply, if at all, than one that traps itself in the perfect crystal, which gains 0.72 eV with its self-interaction avoided. So it may belong or pass to the host, and that charge may not be stable."], "on_the_method": {"known_error": "This sort of defect wasn't checked systematically, but donors' levels deeper than 0.1 eV were 0.4 eV from measured ones on average, and anion vacancies' 0.2 eV."}}, "run_times": {"this_property": ["Our DFT code, r²SCAN DFPT permittivity and Born charges with their ground state (18 atoms, 48 k-points, further k-points of its own for the field's response): 3 s on one H100 GPU.", "Our DFT code, RPA@r²SCAN dielectric matrix at one q-point with its ground state (18 atoms, 3 k-points, 874 empty bands, 150 eV screening cutoff): 15 s on 16 vCPUs (Intel Xeon).", "Our DFT code, DD-RSH-CAM single point (18 atoms, 30 k-points): 46 s on 16 vCPUs (Intel Xeon).", "Our DFT code, DD-RSH-CAM's screened stand-in single point with band energies (18 atoms, 30 k-points, bands at 3 k-points): 41 s on 16 vCPUs (AMD EPYC).", "Our DFT code, r²SCAN single point (18 atoms, 48 k-points): 3 s on 16 vCPUs (AMD EPYC).", "Our DFT code, HSE06 single point with band energies (18 atoms, 30 k-points, bands at 3 k-points): 72 s on 16 vCPUs (Intel Xeon).", "Our DFT code, r²SCAN single point with band energies (18 atoms, 96 k-points, bands at 4 k-points): 2 s on one H100 GPU.", "Our DFT code, r²SCAN DFPT Γ-point phonons, permittivity and Born charges with their ground state (18 atoms, 48 k-points, further k-points of its own for the field's response): 4 s on one H100 GPU.", "pydefect, finite-size charge corrections, 24 runs: 2 to 5 s each on 4 vCPUs (AMD EPYC), summing to 71 s.", "Its runs, timed or not, include those on the perfect crystal, and the semilocal search for the defect's structures."]}}